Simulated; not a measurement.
{"formula": "BaAuGa", "space_group": "P6_3/mmc", "property": "Mössbauer parameters", "of": {"nucleus": "197Au"}, "method": {"name": "r²SCAN", "program": "dft", "known_error": "Those of linear gold(I) were 11 to 38% too small, and those of square-planar gold(III) up to 1.9 mm/s off, most of all where the measured one is near zero. These runs use the DFT code's usual PAW data, as the ground state did."}, "notes": ["The hyperfine field rests on the calculated magnetic order, leaves out its orbital and dipolar parts, which can be as large, and isn't given as a value. It has hardly been tested at this nucleus, and may be several times off.", "Spin–orbit coupling is left out, which can move the gradients at and beside Au. In our tests it moved some heavy elements' by next to nothing, and Bi's in Bi₂Se₃ by over half.", "The gradients are those of the magnetic state, whose order, uneven filling of the orbitals or slight distortion can give a site a gradient or an asymmetry that the structure's symmetry forbids.", "The line was fitted to shifts from −1.47 to +2.45 mm/s, so one outside that range may be further off."], "caution": "The crystal's structure or ground state is in some doubt; see the notes after the results.", "values": {"sites": {"Au": {"isomer_shift_mm_per_s": null, "quadrupole_splitting_mm_per_s": 3.48, "Vzz_1e21_V_per_m2": 32.8, "asymmetry": 0.06, "Vzz_axis": "along c", "contact_hyperfine_field_T": null}}}, "structure": {"cell": {"a": 4.55, "c": 9.546}, "sites": [["Ba", "2a", 0, 0, 0], ["Au", "2c", "1/3", "2/3", 0.25], ["Ga", "2d", "1/3", "2/3", 0.75]], "relaxed_in": "r²SCAN", "starting_structure": "a calculated one from the Alexandria database"}, "ground_state": {"method": "r²SCAN", "program": "dft", "energy_above_hull_meV_per_atom": 74, "magnetic_order": "antiferromagnetic"}, "notes_on_the_results": {"notes": ["The parameters are for atoms at rest. Velocities are for the γ ray of 77.3 keV. The splitting has the sign of eQVzz, for the ground level's tabulated quadrupole moment Q of +547 mb (Stone, IAEA, INDC(NDS)-0833, 2021).", "At Au the isomer shift comes out as +5.35 mm/s.", "At Au the calculation gives a contact hyperfine field of size 1.0 T.", "By Löwdin's projections in the DFT code, Au's d orbitals hold 9.62 electrons, and dxy + dx²−y² − (dxz + dyz)/2 − dz² is −0.06, with z along the axis of Vzz. These counts move charge from anions to cations, so they compare only between sites with like neighbours, and to about 0.03 electron. A positive imbalance makes Vzz more positive, but uneven p orbitals, which aren't counted, often outweigh it.", "The isomer shift is against a source in Pt, from the density at the nucleus by a straight line that is fitted to the measured shifts of 12 sites. It misses those by nearly a fifth of their range, so the shift isn't given as a value.", "The remaining notes are on the crystal's structure and ground state.", "The crystal lies 74 meV per atom above another structure of this formula, one from OQMD in space group P2_13.", "Only some starts reach its moments, and DFT often gives such a metal moments that the real one lacks, so this one's may not be real.", "In its magnetic order, a distortion strains the crystal by up to 0.7%, which is averaged out in the structure that is given."]}, "run_times": {"this_property": ["r²SCAN single point with electric field gradients (12 atoms, 540 k-points, spin-polarised): 54 s on 16 vCPUs (Intel Xeon).", "r²SCAN single point with electric field gradients on a coarser k-mesh as a check (12 atoms, 270 k-points, spin-polarised): 2.5 min on 4 vCPUs (Intel Xeon).", "r²SCAN single point (12 atoms, 360 k-points, spin-polarised): 83 s on 16 vCPUs (Intel Xeon).", "Together these used 46 vCPU-minutes."]}}